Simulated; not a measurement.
{"step": "HCOOH* → CHOH* + O*", "covered_by": "(MeCp)*, 3 in the cell, or 1.9 a nm²", "abbreviations": {"MeCp": "methylcyclopentadienyl, C6H7"}, "face": "Ir(111)", "about": "Part of a network of reactions for the thermal atomic layer deposition of Ir on itself. The slab was cut from the crystal at rev-vdW-DF2's lattice (a = 3.859 Å), and is 11.1 Å thick, with its lowest 67% of atoms held. In rev-vdW-DF2's tests of this slab with Cl, CO and an adatom, a finer k-mesh than the energies' moved an energy of adsorption by up to 0.02 eV (1.0%), a wider cell (where the site was the same) by 0.05 eV (2.3%), and more held layers by 0.06 eV (2.9%), where the percentages are of those energies' mean size.", "method": "Plane-wave PAW DFT in our DFT code. rev-vdW-DF2 made the structures and vibrations, from starts that learned potentials proposed, and r²SCAN+rVV10, optB88-vdW and RPBE are single points on those structures. optB88-vdW is close kin to rev-vdW-DF2, so their agreement shows little. RPBE has no dispersion, so it binds large fragments too weakly, to the slab and to each other. A star marks what is adsorbed. Energies are electronic, with no zero-point energy unless they say so. PET-MAD ran with D3 dispersion. The slab is Ir150, with its lowest 100 atoms held, in a cell of 1.61 nm² by 27.5 Å, with a dipole correction. Its k-mesh is 2×2 shifted for structures and 3×3 shifted for energies, which are extrapolated from a Gaussian smearing of 0.2 eV. Each energy had a search for lower electronic states. rev-vdW-DF2's also tested for a magnet, and the other methods have spin only where it found one. In a bond or a structure the slab's atoms are marked (s) and the layer's (l), and z is from the slab's highest atom under the layer alone. Atoms count as bonded within 1.22 times the sum of their covalent radii plus 0.1 Å, and hollows of different stacking aren't told apart. Wavenumbers are with the slab held still, so by the reduced mass the stretch of a bond to one of its atoms is too low, by up to about half where that atom is much the lighter. The layer is held still too, so the stretch of a heavy atom's bond to one of its light atoms can be several times too low. The layer's copies are spectators, and whatever the equation names is added to them. Every structure has that same count, which stay whole on the slab but are arranged anew, and its energy is taken against the layer alone, as its own search arranged it, which needn't be the lowest way. What is added can squeeze the spectators into the rest of a small cell, which can cost more than on a wide face at this coverage. Only a metal atom that is added, bare or in a complex, may bond to spectators, and not if one of its ligands is their like. Any other bond to one counts as another species, and so as another step. Whether such a layer would form, or last at a process's temperature, isn't tested here. Each reactant and product is at its lowest found, in a cell of its own with the whole layer.", "the_layer_alone_in_rev-vdW-DF2": {"copies_by_their_bonds": {"C to 1 Ir (×5)": 3}}, "search": "The learned potential PET-MAD began 18 scans and 40 guesses with the bonds half made, tried tops in 64 further arrangements of the spectators, and refined the lowest. DFT tried 3 of its lowest paths, and a lower one may exist. Moves between sites, of the spectators too, are taken to be faster than the step.", "known_errors": ["Against 15 barriers of small molecules on Ru, Rh, Ir and NiAl, derived from measurements (three are those of functionals that match molecular beams, one of them RPBE), the mean absolute error was 0.41 eV (46% of the mean size) in rev-vdW-DF2, 0.50 (55%) in r²SCAN+rVV10, 0.35 (39%) in optB88-vdW and 0.16 (18%) in RPBE. On average rev-vdW-DF2 put the 7 from the gas 0.56 eV (77%) too low, the 5 splittings on the surface 0.29 eV (31%) too low and the 3 recombinations 0.28 eV (22%) too high. In rev-vdW-DF2, 29 differences between them of over 0.2 eV (0.87 on average) were 58% off, and 86% had the right sign. So rev-vdW-DF2 missed our pass mark (0.2 eV and 25%, with differences under 50% off and 85% right in sign). RPBE met it. Trends between faces are barely tested. No measured case had a halogen, a precursor or a large ligand, or was on Mo or a silicide.", "That check is of clean faces. Among spectators only two values were checked, water's binding among O on Ru and CO's barrier to burning among O on Rh (with 0.44 of a layer, against the measured 0.5), and the mean absolute error was 0.18 eV (20% of the mean size) in rev-vdW-DF2, 0.33 (37%) in r²SCAN+rVV10, 0.18 (21%) in optB88-vdW and 0.27 (30%) in RPBE. These are too few for a pass.", "A lower arrangement may exist. A fragment that is no step's reactant has seldom had such a start.", "Of 161 random states and tops on covered faces, a search twice as long from another seed found one lower by over 0.1 eV for 29 (18%), by 1.12 eV at most, and only a higher one for 25. It found one for 1 of the 2 that had none.", "In 14 random cases with no spin in the narrower cells, VASP's r²SCAN+rVV10 gave the saddles' heights over their two ends within 0.008 eV of this program's on average (1.0% of their mean size), and 0.04 eV at worst."], "outcome": "The top is a saddle that was converged on DFT's forces, with a negative curvature along its mode. DFT relaxations from its two sides gave the structures before and after it. Those could stop at 0.05 eV/Å, so either may be a shelf and no true minimum.", "top_above_the_reactants_eV": {"covered": {"rev-vdW-DF2": 0.73, "r²SCAN+rVV10": 0.74, "optB88-vdW": 0.74, "RPBE": 0.93, "range": "0.20 eV, 25% of their mean size (0.01 eV without RPBE)"}, "clean": {"rev-vdW-DF2": 0.9, "r²SCAN+rVV10": 0.94, "optB88-vdW": 0.92, "RPBE": 1.16}}, "top_above_the_free_molecule_eV": {"covered": {"rev-vdW-DF2": 0.12, "r²SCAN+rVV10": -0.08, "optB88-vdW": 0.06, "RPBE": 1.22, "range": "1.30 eV, 351% of their mean size (0.20 eV without RPBE)", "signs": "differ"}, "clean": {"rev-vdW-DF2": 0.16, "r²SCAN+rVV10": -0.02, "optB88-vdW": 0.17, "RPBE": 1.1}}, "top_above_the_products_eV": {"covered": {"rev-vdW-DF2": 0.58, "r²SCAN+rVV10": 0.65, "optB88-vdW": 0.58, "RPBE": 0.56, "range": "0.09 eV, 15% of their mean size (0.07 eV without RPBE)"}, "clean": {"rev-vdW-DF2": 0.76, "r²SCAN+rVV10": 0.84, "optB88-vdW": 0.76, "RPBE": 0.84}}, "reaction_energy_eV": {"covered": {"rev-vdW-DF2": 0.15, "r²SCAN+rVV10": 0.1, "optB88-vdW": 0.17, "RPBE": 0.37, "range": "0.27 eV, 137% of their mean size (0.07 eV without RPBE)", "signs": "agree"}, "clean": {"rev-vdW-DF2": 0.15, "r²SCAN+rVV10": 0.1, "optB88-vdW": 0.16, "RPBE": 0.32}}, "rise_of_the_top_from_the_clean_face_eV": {"rev-vdW-DF2": -0.05, "r²SCAN+rVV10": -0.05, "optB88-vdW": -0.1, "RPBE": 0.12, "range": "0.22 eV, of values near zero (0.05 eV without RPBE)", "signs": "differ, but only by RPBE's"}, "rates": {"about": "By transition-state theory, at kT/h over the highest in free energy of the top and the two sides, with no tunnelling, diffusion or count of equivalent paths. Where two fragments meet, a constant is per site, and is to be multiplied by both coverages. The adsorbate's atoms vibrate harmonically on a rigid slab, with imaginary modes and those under 50 cm⁻¹ raised to that, which understates the entropy of what is loosely bound. They leave out the layer's own vibrations and the entropy of its arrangements.", "°C": [200, 300, 400], "forward": {"rev-vdW-DF2_zero_point_change_to_the_top_eV": -0.03, "rev-vdW-DF2_prefactor_over_the_top_at_300_°C_per_s": "5.5e+11", "log10_rate_constant_per_s": {"rev-vdW-DF2": [4.2, 5.6, 6.5], "r²SCAN+rVV10": [4.1, 5.4, 6.4], "optB88-vdW": [4.1, 5.4, 6.4], "RPBE": [2.1, 3.8, 5.0], "range": [2.1, 1.8, 1.5], "range_without_RPBE": [0.1, 0.2, 0.1]}}, "backward": {"rev-vdW-DF2_zero_point_change_to_the_top_eV": -0.01, "rev-vdW-DF2_prefactor_over_the_top_at_300_°C_per_s": "1.6e+12", "log10_rate_constant_per_s": {"rev-vdW-DF2": [6.1, 7.2, 7.9], "r²SCAN+rVV10": [5.4, 6.6, 7.4], "optB88-vdW": [6.1, 7.2, 7.9], "RPBE": [6.3, 7.3, 8.1], "range": [0.9, 0.7, 0.7], "range_without_RPBE": [0.7, 0.6, 0.5]}}, "from_the_gas": {"about": "Of an ideal gas that is trapped at every collision, and then either leaves or takes this step, on 15 sites a nm². It assumes a free way to where the path begins, which may be a ready hole in the layer, so the real chance may be orders of magnitude lower.", "collisions_per_site_and_s_at_10_Pa": [12000.0, 11000.0, 10000.0], "log10_chance_per_collision_if_the_way_in_is_free": {"rev-vdW-DF2": [-6.0, -5.8, -5.5], "r²SCAN+rVV10": [-4.0, -4.0, -4.1], "optB88-vdW": [-5.5, -5.3, -5.1], "RPBE": [-17.8, -15.5, -13.8], "range": [13.8, 11.5, 9.7], "range_without_RPBE": [2.0, 1.8, 1.4]}}}, "in_rev-vdW-DF2": {"apart": {"HCOOH*": "O to 1 Ir", "CHOH*": "C to 1 Ir", "O*": "O to 3 Ir"}, "along_the_path": {"before": {"eV_against_the_top_on_the_structures_mesh": -0.48, "parting_O1–C2_Å": 1.43, "bonded": "O to 2 Ir; C to 1 Ir"}, "top": {"eV_against_the_top_on_the_structures_mesh": 0.0, "parting_O1–C2_Å": 2.06, "bonded": "O to 2 Ir; C to 1 Ir"}, "after": {"eV_against_the_top_on_the_structures_mesh": -0.65, "parting_O1–C2_Å": 3.24, "bonded": "O to 3 Ir; C to 1 Ir"}}, "at_the_top": {"bonds_to_the_slab_Å": {"O1–Ir(s)": [2.06, 2.07], "C2–Ir(s)": [1.98]}, "own_bonds_Å": {"C2–H3": 1.1, "C2–O4": 1.32, "O4–H5": 1.0}, "bader_charge_e": -0.65, "bader_charges_e": {"O1": -0.79, "C2": 0.62, "H3": 0.07, "O4": -1.09, "H5": 0.53}, "work_function_eV": {"the_layer_alone": 4.01, "with_it": 4.02}, "wavenumbers_cm-1": "332i 109 143 259 314 367 475 586 630 930 1170 1222 1368 3017 3098", "to_the_nearest_spectators_Å": ["O1–H(l) 2.68", "O1–H(l) 2.73", "H5–H(l) 2.87"], "structure_Å": "O1 0.00 0.00 1.42; C2 0.03 2.01 1.87; H3 -0.89 1.85 2.46; O4 1.07 2.17 2.67; H5 1.85 2.39 2.09; Ir(s) -1.35 0.11 -0.13; Ir(s) 1.35 0.11 -0.14; Ir(s) 0.00 2.50 -0.04; H(l) 1.26 -2.18 2.35; H(l) -1.25 -2.23 2.38; H(l) 4.27 1.01 2.77"}}, "notes": ["Some of the clean face's values are from a cell of another width.", "In RPBE the reactant lies above the free molecule at this structure, so barriers and rates from that state mean little there."], "doubts": ["The barrier to getting through the layer from the gas has no estimate here, and may be what limits this step."], "run_times": ["a search for a fragment's layers with the learned potential PET-MAD (241 atoms): 2,875 s on 16 vCPUs (AMD EPYC).", "anneals by molecular dynamics, and relaxations with a learned potential, and not DFT (189 atoms): 151 s on one shared H100.", "relaxations with a learned potential, and not DFT (189 atoms): 2 s on one shared H100.", "rev-vdW-DF2 relaxation of a slab in our DFT code, 4 runs (189 atoms): 233 to 504 s each on 16 vCPUs (AMD EPYC).", "a run of our DFT code that needed more memory, 3 runs (189 to 194 atoms): 253 to 425 s each on 16 vCPUs (AMD EPYC).", "rev-vdW-DF2 single point on a slab in our DFT code, with a search for lower electronic states, 3 runs (189 to 194 atoms): 839 to 916 s each on 32 vCPUs (AMD EPYC).", "a search for a fragment's poses with the learned potential PET-MAD (155 atoms): 1,364 s on 16 vCPUs (AMD EPYC).", "a search for a step's saddles with the learned potential PET-MAD, 2 runs (155 to 194 atoms): 1,878 to 3,132 s each on 16 vCPUs (Intel Xeon).", "a search for a fragment's poses among spectators with the learned potential PET-MAD (194 atoms): 1,018 s on 16 vCPUs (AMD EPYC).", "rev-vdW-DF2 search for a saddle and its ends in our DFT code, with the learned potential PET-MAD choosing the steps (194 atoms): 3,037 s on 16 vCPUs (AMD EPYC).", "r²SCAN+rVV10 single point on a slab in our DFT code, with a search for lower electronic states, 2 runs (189 to 194 atoms): 792 to 1,045 s each on 16 vCPUs (AMD EPYC, Intel Xeon).", "optB88-vdW single point on a slab in our DFT code, with a search for lower electronic states, 2 runs (189 to 194 atoms): 238 to 243 s each on 16 vCPUs (AMD EPYC).", "RPBE single point on a slab in our DFT code, with a search for lower electronic states, 2 runs (189 to 194 atoms): 230 to 256 s each on 16 vCPUs (AMD EPYC).", "rev-vdW-DF2 single point on a slab in our DFT code, with a search for lower electronic states (189 atoms): 169 s on 16 vCPUs (AMD EPYC).", "rev-vdW-DF2 force constants of an adsorbate by finite differences in our DFT code (194 atoms): 1,330 s on 16 vCPUs (AMD EPYC)."]}